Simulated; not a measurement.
{"formula": "RbPbPS4", "space_group": "P2_12_12_1", "property": "piezoelectric response", "method": {"name": "r²SCAN+rVV10, from the Berry phases and stresses of strained cells, the Born charges and the vibrations at Γ, at 0 K, with the response to a field in r²SCAN", "program": "dft", "known_error": "In our tests of r²SCAN on three crystals like wurtzite, d₃₃ was 2 to 20% from the measured one, and a soft crystal's coefficients, or those whose electrons' and atoms' parts largely cancel, can be much further off."}, "notes": ["The coefficients are the independent ones of one domain, in Voigt's notation, with x along a and y in the plane of a and b. e is for a held strain, and d for a free crystal. Both change sign in the inverted crystal.", "The values leave out spin–orbit coupling.", "The remaining notes are on the crystal's structure and ground state.", "The gap in r²SCAN+rVV10 is typically 20 to 30% too narrow, by our tests.", "With spin–orbit coupling a gap in r²SCAN+rVV10 is usually too narrow, so it needn't be nearer the real one than the gap without."], "caution": "Some of these results are doubtful; see the notes after them.", "structure": {"cell": {"a": 6.435, "b": 6.712, "c": 17.191}, "sites": [["Rb", "4a", 0.0114, 0.0045, 0.0423], ["Pb", "4a", 0.2117, 0.5262, 0.7302], ["P", "4a", 0.2191, 0.0114, 0.3476], ["S", "4a", 0.0438, 0.5062, 0.0866], ["S", "4a", 0.098, 0.7502, 0.8745], ["S", "4a", 0.1114, 0.2411, 0.8675], ["S", "4a", 0.1511, 0.0336, 0.2304]], "relaxed_in": "r²SCAN+rVV10", "starting_structure": "a measured one from the Crystallography Open Database"}, "values": {"largest_longitudinal_e_C_per_m2": null, "largest_longitudinal_d_pC_per_N": null, "largest_shear_d_pC_per_N": null, "size_of_hydrostatic_d_pC_per_N": null, "largest_longitudinal_g_mV_m_per_N": null, "largest_thickness_coupling_k2_percent": null, "largest_shear_thickness_coupling_k2_percent": null, "largest_clamped_film_e31f_C_per_m2": null, "largest_harvesting_figure_GPa": null, "e_C_per_m2": null, "d_pC_per_N": null}, "ground_state": {"method": "r²SCAN+rVV10", "program": "dft", "energy_above_hull_meV_per_atom": 0, "magnetic_order": "none"}, "notes_on_the_results": {"notes": ["The numbers that follow are only as calculated, and are too unsure to count as results. A small error in the forces would change the coefficients e by more than a quarter, mostly through the vibration at 35 cm⁻¹. That vibration's kinetic energy is 51% Rb, 23% S and 23% Pb.", "Piezoelectric stress coefficients, with x along a and y in the plane of a and b: e₁₄ = 0.05, e₂₅ = −0.14 and e₃₆ = 0.03 C/m². Strain coefficients, for a free crystal, as calculated but too unsure to count: d₁₄ = 4.1, d₂₅ = −205 and d₃₆ = 2.6 pC/N.", "Elastic constants, with the atoms free and no field: C₁₁ = 24.5, C₁₂ = 9.2, C₁₃ = 19.1, C₂₂ = 47.1, C₂₃ = 10.2, C₃₃ = 37.8, C₄₄ = 12.9, C₅₅ = 0.7 and C₆₆ = 10.1 GPa.", "The longitudinal e is largest in size along (x, y, z) = (0.58, 0.58, 0.58), at −0.02 C/m². Of that, −0.03 comes from the electrons with the atoms held, and +0.01 from the atoms' shifts.", "A plate's most nearly longitudinal thickness vibration has a coupling k² of under 0.1%, however the plate is cut. A shear thickness vibration's k² is too unsure to count as a result, since a small error in the forces would change it by more than a quarter.", "A clamped film's transverse coefficient e₃₁,f is too unsure to count as a result, since a small error in the forces would change it by more than a quarter.", "The strain coefficients d are too unsure to count one by one, since together they would change by more than a quarter with C₁₁, C₂₂, … C₆₆ each 1 GPa stiffer and the vibrations stiffer by their likely error. Most of that change comes from the elastic constants. So stiffened, the largest longitudinal d would be 3.6 pC/N, a plate's largest voltage coefficient g would be 27.5 mV m/N and the largest shear coefficient would be 24.8 pC/N. The crystal isn't polar, so an equal pressure on all sides gives no polarisation.", "Those oversensitive figures came out as follows: the shear k² 0.9%, e₃₁,f 0.16 C/m², e₃₁,f²/ε 0.2 GPa, the largest longitudinal d 38.1 pC/N, a plate's largest g 259.1 mV m/N and the largest shear coefficient 204.7 pC/N.", "The lowest vibration at Γ, at 8 cm⁻¹, is too near zero to tell whether the crystal would distort.", "The stiffness against its softest strain is too small, or too uncertain, to tell whether the structure is mechanically stable."]}, "run_times": {"this_property": ["r²SCAN+rVV10 finite-difference Γ-point phonons with their ground state (28 atoms, 24 k-points): 8.9 min on 16 vCPUs (Intel Xeon).", "r²SCAN DFPT permittivity and Born charges with their ground state (28 atoms, 24 k-points, further k-points of its own for the field's response): 49 s on 16 vCPUs (AMD EPYC).", "r²SCAN+rVV10 single point with Berry-phase polarisation, 7 runs (28 atoms, 32 k-points): 20 to 40 s each on 16 vCPUs (Intel Xeon), summing to 3.2 min.", "Together these used 3.4 vCPU-hours."]}}